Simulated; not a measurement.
{"formula": "Y4Co3", "space_group": "R-3m", "property": "magnetic ground state among collinear orders", "method": {"name": "r²SCAN", "program": "dft", "known_error": "On metals of V to Ni other than oxides and halides in our tests, it told rightly whether a magnet has a net moment or is an antiferromagnet in 82 of 96, made strong magnets' net moments 14% too large on average, and gave moments to 13 of 22 that have no magnetic order. Its competing phases and elements may have used any of our builds. Put on one zero, their energies agreed within 0.13 meV per atom in nine of ten, but about one magnetic run in fifty ended in another state."}, "notes": ["The moments are spins alone, and a site's is that within a sphere whose radius is about 0.4 of its atom's shortest bond.", "A label such as Co1 counts that element's sites, in the structure's order.", "r²SCAN puts the magnetic metals Cr, Fe and Co too low in energy beside many of their compounds, so one that has been made can seem unstable, most of all where that element is among its competing phases.", "Plain r²SCAN's moments in the antiferromagnetic metals that we tested were about right where the measured ones are large, but 1 to 2 μB too high where those are about 2 μB or less. Plain r²SCAN also gives moments, small or large, to many metals that have no magnetic order."], "caution": "Some of these results are doubtful; see the notes after them.", "values": {"magnetic_order": "antiferromagnetic", "kind_of_order_is_decided_in_this_method": true, "net_moment_μB_per_formula_unit": 0.0, "site_moments_μB": {"Co1": [1.38, -1.38], "Co2": [1.28, -1.28]}, "list_of_orders": [{"order": "the ground state's order (spins opposed in 1/3 of the Co1–Co2 pairs at 3.34 Å and 2/3 of the Co2–Co2 pairs at 4.91 Å)", "energy_meV_per_magnetic_atom": -38}, {"order": "spins opposed in none of the Co1–Co2 pairs at 3.34 Å and all of the Co2–Co2 pairs at 4.91 Å", "energy_meV_per_magnetic_atom": -27}, {"order": "spins opposed in 1/3 of the Co1–Co2 pairs at 3.34 Å and 1/3 of the Co2–Co2 pairs at 4.91 Å", "energy_meV_per_magnetic_atom": -3.0}, {"order": "parallel spins", "energy_meV_per_magnetic_atom": 0}]}, "measured": ["Measured on Y4Co3 (phase not stated): saturation moment per atom 0.013 μB (4.2 K, crystalline compound)."], "structure": {"cell": {"a": 4.764, "c": 23.236}, "sites": [["Y", "6c", 0, 0, 0.1252], ["Y", "6c", 0, 0, 0.376], ["Co", "3a", 0, 0, 0], ["Co", "6c", 0, 0, 0.2525]], "relaxed_in": "r²SCAN", "starting_structure": "a guess, made by putting other elements into a known structure and scaling its cell"}, "ground_state": {"method": "r²SCAN", "program": "dft", "energy_above_hull_meV_per_atom": 95}, "notes_on_the_results": {"notes": ["By their coarse meshes of k-points, the list's energies can be several meV off.", "Spins are opposed in 1/3 of the Co1–Co2 pairs at 3.33 Å and in 2/3 of the Co2–Co2 pairs at 4.66 Å.", "This is the lowest state found from 11 collinear starts. The list's distances and energies, per Co, are from rougher runs with fewer k-points, on the structure relaxed from parallel spins. With the two compared states relaxed and with the full k-points, this state lies 49 meV per Co below parallel spins. The list leaves out further states, from +58 up.", "In its magnetic order, a distortion strains the crystal by up to 1.0% and shifts atoms by up to 0.03 Å, which is averaged out in the structure that is given."]}}